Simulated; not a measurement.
{"formula": "Sr2AuRhO6", "space_group": "C2/m", "property": "band gap", "method": {"name": "HSE06, without phonons or spin–orbit coupling", "program": "dft", "known_error": "In our one test on a magnet of a 4d or 5d metal HSE06's gap was about 2 eV wider than the measured one, and in 44 magnetic insulators of 3d metals it missed by 0.7 eV on average."}, "notes": ["Whether the gap is direct is judged in the zone of the magnetic cell, which is twice as large as the crystal's primitive cell and folds its bands.", "Spin–orbit coupling, which is left out, may change this gap.", "An atomic sphere holds only a third to three quarters of a 4d or 5d ion's spin.", "The remaining notes are on the crystal's structure and ground state.", "The magnetic orders were compared without spin–orbit coupling, which is strong on Rh, and can change which is lowest.", "r²SCAN can choose the wrong magnetic order, or give one to a crystal that really has none."], "caution": "Some of these results are doubtful; see the notes after them.", "structure": {"cell": {"a": 10.674, "b": 5.41, "c": 5.145, "beta": 111.67}, "sites": [["Sr", "4i", 0.2313, 0, 0.7111], ["Au", "2a", 0, 0, 0], ["Rh", "2d", 0, 0.5, 0.5], ["O", "4i", 0.3273, 0, 0.2266], ["O", "8j", 0.0773, 0.2467, 0.3068]], "relaxed_in": "r²SCAN", "starting_structure": "a calculated one from the Alexandria database"}, "values": {"band_gap_eV": 1.66, "gap_type": "indirect", "least_direct_gap_eV": 1.74, "band_gap_with_spin_orbit_eV": null, "sizes_of_the_largest_moments_within_atomic_spheres_μB": {"Rh": 0.89, "O": 0.39}}, "ground_state": {"method": "r²SCAN", "program": "dft", "energy_above_hull_meV_per_atom": 60, "band_gap_eV": 0.28, "band_gap_with_spin_orbit_eV": 0.3, "magnetic_order": "antiferromagnetic", "kind_of_order_is_decided_in_this_method": false}, "notes_on_the_results": {"notes": ["HSE06 can hold up moments and open a false gap in a compound of a 4d or 5d metal that is really a metal, as many ruthenates and molybdates are.", "HSE06 with spin–orbit coupling isn't set up here for magnets. The change that the coupling makes in r²SCAN would leave a gap of 1.68 eV, but what it does to this partly filled shell there needn't hold in HSE06.", "The remaining notes are on the crystal's structure and ground state.", "The magnetic order is undecided, since the lowest states are too close to rank with confidence.", "The gap depends on the order: in r²SCAN and on the same k-points, another state, with a net moment of 2.0 μB per formula unit, has a gap that is 0.11 eV narrower."]}, "run_times": {"this_property": ["HSE06 single point with band energies, 2 runs (20 atoms, 24 k-points, spin-polarised): 39 s (bands at 7 k-points) and 46 s (bands at 5 k-points) on 16 vCPUs (AMD EPYC)."]}}